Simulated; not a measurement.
{"formula": "Pd5SnSi", "space_group": "P4/mmm", "property": "Mössbauer parameters", "of": {"nucleus": "119Sn"}, "method": {"name": "r²SCAN", "program": "dft", "known_error": "In our tests its isomer shifts missed 27 measured ones by 0.12 mm/s on average, and its splittings were typically a quarter off, and too large for tin(II)."}, "notes": ["The parameters are for atoms at rest. The splitting has the sign of eQVzz, for the excited nucleus's tabulated quadrupole moment Q of −132 mb (Stone, IAEA, INDC(NDS)-0833, 2021).", "The isomer shift is against CaSnO₃ or SnO₂, from the density at the nucleus by a straight line that is fitted to measured shifts. How well it ranks similar crystals hasn't been tested.", "Spin–orbit coupling is left out, which can move the gradients at and beside Sn. In our tests it moved some heavy elements' by next to nothing, and Bi's in Bi₂Se₃ by over half."], "values": {"sites": {"Sn": {"isomer_shift_mm_per_s": 1.62, "quadrupole_splitting_mm_per_s": 0.01, "Vzz_1e21_V_per_m2": -0.089, "asymmetry": 0, "Vzz_axis": "along c"}}}, "structure": {"cell": {"a": 3.972, "c": 6.944}, "sites": [["Pd", "1a", 0, 0, 0], ["Pd", "4i", 0, 0.5, 0.2958], ["Sn", "1c", 0.5, 0.5, 0], ["Si", "1b", 0, 0, 0.5]], "relaxed_in": "r²SCAN", "starting_structure": "a calculated one from the Materials Project"}, "ground_state": {"method": "r²SCAN", "program": "dft", "energy_above_hull_meV_per_atom": 0, "magnetic_order": "none"}, "notes_on_the_results": {"notes": ["At Sn, a coarser mesh of k-points changes the quadrupole splitting by 0.01 mm/s.", "By Löwdin's projections, Sn's valence shell holds 1.41 s and 2.57 p electrons, of which the p orbital along the axis of Vzz holds 0.88 electrons, and the two across it 0.84 each on average. These counts move charge from anions to cations, so they compare only between sites with like neighbours, and to about 0.03 electron. So small an imbalance says little about the gradient. In a few test crystals an s electron was worth about +3.6 mm/s of shift, and a p electron −0.4."]}, "run_times": {"this_property": ["r²SCAN single point with electric field gradients (7 atoms, 3,584 k-points): 11 s on 16 vCPUs (Intel Xeon).", "r²SCAN single point with electric field gradients (7 atoms, 1,690 k-points): 10 s on 4 vCPUs (AMD EPYC).", "r²SCAN single point (7 atoms, 810 k-points): 9 s on 4 vCPUs (AMD EPYC).", "Together these used 4.2 vCPU-minutes."]}}